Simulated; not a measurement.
{"formula": "WPd4Au", "space_group": "Pmmm", "property": "Bader charges", "method": {"name": "r²SCAN, with Bader's analysis of the density", "program": "our DFT code", "known_error": "In our tests on over 100 crystals, our DFT code's and VASP's mean charges of an element differed by 0.01 e in the median, and by about 0.3 e at most, in perchlorates, where our DFT code's match a calculation with all the electrons."}, "notes": ["Sites are numbered by element in the order of the structure's list, and are given only where an element's atoms differ by 0.05 e or more.", "A Bader charge is not an oxidation state: in a salt it's usually smaller, and in an alloy it also counts how the atoms share the space.", "Our own script averages the atoms' charges, and gives any maximum of the density on a bond between two like atoms of a non-metal or metalloid to those atoms.", "Electrons between the atoms, as in an electride, count as an atom's unless the density has a maximum there.", "The values leave out spin–orbit coupling."], "structure": {"cell": {"a": 2.784, "b": 3.987, "c": 8.268}, "sites": [["W", "1a", 0, 0, 0], ["Pd", "2q", 0, 0, 0.3205], ["Pd", "2t", 0.5, 0.5, 0.1598], ["Au", "1h", 0.5, 0.5, 0.5]], "relaxed_in": "r²SCAN", "starting_structure": "a calculated one from the Alexandria database"}, "values": {"mean_charges_e": {"W": 0.98, "Pd": -0.2, "Au": -0.17}, "charges_of_unlike_sites_e": {"Pd1": -0.11, "Pd2": -0.3}, "mean_basin_volumes_Å3": {"W": 14.1, "Pd": 15.1, "Au": 17.5}}, "ground_state": {"method": "r²SCAN", "program": "our DFT code", "energy_above_hull_meV_per_atom": 20, "magnetic_order": "none"}, "run_times": {"this_property": ["Our DFT code, r²SCAN single point with Bader charges (6 atoms, 936 k-points): 28 s on 4 vCPUs (AMD EPYC)."]}}